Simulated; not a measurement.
{"formula": "Ba2Pd2Au", "space_group": "C2/m", "property": "electric field gradients and quadrupole couplings", "method": {"name": "r²SCAN", "program": "our DFT code", "known_error": "These runs use's own PAW data, which differ from the ground state's."}, "notes": ["The gradients are for atoms at rest. Vzz is the tensor's principal value of largest size. A coupling is the size of eQVzz/h, for the isotope's tabulated quadrupole moment Q (Stone, IAEA, INDC(NDS)-0833, 2021). A site's number counts its element's sites in the structure's order.", "Spin–orbit coupling is left out, which can move the gradients at and beside Au. In our tests it moved some heavy elements' by next to nothing, and Bi's in Bi₂Se₃ by over half."], "caution": "Some of these results are doubtful; see the notes after them.", "structure": {"cell": {"a": 11.67, "b": 4.646, "c": 11.89, "beta": 116.06}, "sites": [["Ba", "4i", 0.0915, 0, 0.3945], ["Ba", "4i", 0.3054, 0, 0.8617], ["Pd", "4i", 0.039, 0, 0.9112], ["Pd", "4i", 0.3822, 0, 0.3961], ["Au", "4i", 0.4207, 0, 0.1834]], "relaxed_in": "r²SCAN", "starting_structure": "a calculated one from the Alexandria database"}, "values": {"sites": {"Ba1": {"Vzz_1e21_V_per_m2": 2.4, "asymmetry": 0.07, "isotope": "137Ba", "quadrupole_coupling_size_MHz": 13.7, "highest_NQR_line_MHz": 6.86}, "Ba2": {"Vzz_1e21_V_per_m2": 6.49, "asymmetry": 0.71, "isotope": "137Ba", "quadrupole_coupling_size_MHz": 37.1, "highest_NQR_line_MHz": 20.0}, "Pd1": {"Vzz_1e21_V_per_m2": 8.0, "asymmetry": 0.31, "isotope": "105Pd", "quadrupole_coupling_size_MHz": 128, "highest_NQR_line_MHz": 37.6}, "Pd2": {"Vzz_1e21_V_per_m2": -6.92, "asymmetry": 0.82, "isotope": "105Pd", "quadrupole_coupling_size_MHz": 110, "highest_NQR_line_MHz": 30.1}, "Au": {"Vzz_1e21_V_per_m2": 30.4, "asymmetry": 0.09, "Vzz_axis": "at 89° to its shortest bond (to Pd)", "isotope": "197Au", "quadrupole_coupling_size_MHz": 402, "highest_NQR_line_MHz": 201}}}, "ground_state": {"method": "r²SCAN", "program": "our DFT code", "energy_above_hull_meV_per_atom": 67, "magnetic_order": "none"}, "notes_on_the_results": {"notes": ["By Löwdin's projections in our DFT code, Au's d orbitals hold 9.71 electrons, and dxy + dx²−y² − (dxz + dyz)/2 − dz² is −0.01, with z along the axis of Vzz. These counts move charge from anions to cations, so they compare only between sites with like neighbours, and to about 0.03 electron. A positive imbalance makes Vzz more positive, but uneven p orbitals, which aren't counted, often outweigh it.", "The gradient at Pd1 and Pd2 is what is left of large parts that cancel. In our repeats of gradients over 0.3 × 10²¹ V/m² that passed our other checks, our DFT code's and VASP's sizes differed by over a quarter at 3 of 36 sites of Pd.", "The gradient at Au is less sure than the known error says. Those of linear gold(I) were 11 to 38% too small, and those of square-planar gold(III) up to 1.9 mm/s off, most of all where the measured one is near zero.", "At Ba1, Ba2, Pd1 and Pd2, a coarser mesh of k-points may change the gradient by up to a quarter, or by 0.04 × 10²¹ V/m² where it is small.", "Where the asymmetry is near 1, Vzz's sign and axis say little."]}, "run_times": {"this_property": ["Our DFT code, r²SCAN single point with electric field gradients (10 atoms, 1,512 k-points): 75 s on 16 vCPUs (Intel Xeon).", "Our DFT code, r²SCAN single point with electric field gradients on a coarser k-mesh as a check (10 atoms, 675 k-points): 3.3 min on 4 vCPUs (Intel Xeon).", "Our DFT code, r²SCAN single point (10 atoms, 384 k-points): 13 s on 16 vCPUs (AMD EPYC).", "Together these used 37 vCPU-minutes."]}}